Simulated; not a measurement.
{"formula": "TiV2Co", "space_group": "Immm", "property": "a calculation that gave no result", "of": {"calculation": "the spins' linear response", "settings": {"transition": "Curie", "functional": "r2SCAN"}}, "method": {"name": "the spins' linear response, for the crystal as relaxed in r²SCAN", "program": "dft"}, "notes": ["The remaining notes are on the crystal's structure and ground state.", "r²SCAN puts the magnetic metals Cr, Fe and Co too low in energy beside many of their compounds, so one that has been made can seem unstable, most of all where that element is among its competing phases.", "r²SCAN can give a metal moments that are too large, or that the real one lacks, and can choose the wrong order."], "structure": {"cell": {"a": 2.979, "b": 4.051, "c": 8.792}, "sites": [["Ti", "2a", 0, 0, 0], ["V", "4j", 0.5, 0, 0.2593], ["Co", "2c", 0.5, 0.5, 0]], "relaxed_in": "r²SCAN", "starting_structure": "a calculated one from the Alexandria database"}, "ground_state": {"method": "r²SCAN", "program": "dft", "energy_above_hull_meV_per_atom": 71, "magnetic_order": "ferromagnetic"}, "notes_on_the_results": {"notes": ["The calculation in r²SCAN gave no ordering temperature. The response couldn't be completed, as happens where a moment dies on the finer mesh or the state is unstable, so there are no values."]}, "run_times": {"this_calculation": ["r²SCAN single point (4 atoms, 243 k-points, spin-polarised, light settings): 7 s on 4 vCPUs (AMD EPYC).", "r²SCAN single point with exchange couplings, stopped by an error (4 atoms, 2,000 k-points, spin-polarised): 3.1 min on 16 vCPUs (AMD EPYC).", "Together these used 51 vCPU-minutes."]}}